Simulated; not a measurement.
{"formula": "Gd2TiO5", "space_group": "Pnma", "property": "electric field gradients and quadrupole couplings", "method": {"name": "r²SCAN", "program": "dft", "known_error": "In our tests on 74 crystals, none a known magnet or with a U, 83 quadrupole couplings lay typically 10% from the measured ones, but small ones can be far off, and in four salts with nearly degenerate d orbitals Fe's Mössbauer splittings were mostly 1.6 to 3 times too large."}, "notes": ["The gradients are for atoms at rest. Vzz is the tensor's principal value of largest size. A coupling is the size of eQVzz/h, for the isotope's tabulated quadrupole moment Q (Stone, IAEA, INDC(NDS)-0833, 2021). A site's number counts its element's sites in the structure's order.", "Spin–orbit coupling is left out, which can move the gradients at and beside Gd. In our tests it moved some heavy elements' by next to nothing, and Bi's in Bi₂Se₃ by over half.", "The gradient at Gd1 and Gd2 is less sure than the known error says: in our tests on three metals, Gd's was 0.4 to 1.6 times the measured one.", "The gradients are those of the magnetic state, whose order, uneven filling of the orbitals or slight distortion can give a site a gradient or an asymmetry that the structure's symmetry forbids. Where it makes a site's atoms differ, the largest is given. An NQR line leaves out the hyperfine field of that order, which would split it.", "The remaining notes are on the crystal's structure and ground state.", "A crystal with this formula and space group has been made, but this one began from another, predicted structure, and needn't have the same arrangement of atoms.", "In a wide-gap oxide of Ti, V, Nb, Ta, Mo or W, the gap in r²SCAN is typically 0 to 15% below the measured edge of absorption, by our tests.", "r²SCAN can choose the wrong magnetic order, or give one to a crystal that really has none."], "caution": "Some of these results are doubtful; see the notes after them.", "values": {"sites": {"Gd1": {"Vzz_1e21_V_per_m2": 24.8, "asymmetry": 0.59, "isotope": "155Gd", "quadrupole_coupling_size_MHz": 761, "highest_NQR_line_MHz": 402}, "Gd2": {"Vzz_1e21_V_per_m2": 22.0, "asymmetry": 0.31, "isotope": "155Gd", "quadrupole_coupling_size_MHz": 677, "highest_NQR_line_MHz": 344}, "Ti": {"Vzz_1e21_V_per_m2": 4.99, "asymmetry": 0.27, "Vzz_axis": "towards a neighbouring O", "isotope": "49Ti", "quadrupole_coupling_size_MHz": 29.8, "highest_NQR_line_MHz": 6.34}, "O1": {"Vzz_1e21_V_per_m2": -2.5, "asymmetry": 0.05, "isotope": "17O", "quadrupole_coupling_size_MHz": 1.55, "highest_NQR_line_MHz": 0.463}, "O2": {"Vzz_1e21_V_per_m2": 1.72, "asymmetry": 0.79, "isotope": "17O", "quadrupole_coupling_size_MHz": 1.07, "highest_NQR_line_MHz": 0.292}, "O3": {"Vzz_1e21_V_per_m2": -2.38, "asymmetry": 0.96, "isotope": "17O", "quadrupole_coupling_size_MHz": 1.47, "highest_NQR_line_MHz": 0.392}, "O4": {"Vzz_1e21_V_per_m2": -0.9, "asymmetry": 0.18, "isotope": "17O", "quadrupole_coupling_size_MHz": 0.559, "highest_NQR_line_MHz": 0.167}, "O5": {"Vzz_1e21_V_per_m2": -0.86, "asymmetry": 0.83, "isotope": "17O", "quadrupole_coupling_size_MHz": 0.532, "highest_NQR_line_MHz": 0.145}}}, "structure": {"cell": {"a": 7.558, "b": 3.632, "c": 15.633}, "sites": [["Gd", "4c", 0.1237, 0.25, 0.2398], ["Gd", "4c", 0.1444, 0.25, 0.5743], ["Ti", "4c", 0.1407, 0.25, 0.9178], ["O", "4c", 0.2675, 0.25, 0.8195], ["O", "4c", 0.356, 0.25, 0.9864], ["O", "4c", 0.3912, 0.25, 0.4555], ["O", "4c", 0.391, 0.25, 0.1703], ["O", "4c", 0.4161, 0.25, 0.6476]], "relaxed_in": "r²SCAN", "starting_structure": "a calculated one from the Alexandria database"}, "ground_state": {"method": "r²SCAN", "program": "dft", "energy_above_hull_meV_per_atom": 46, "magnetic_order": "ferrimagnetic", "kind_of_order_is_decided_in_this_method": false}, "notes_on_the_results": {"notes": ["Where the asymmetry is near 1, Vzz's sign and axis say little.", "The remaining notes are on the crystal's structure and ground state.", "The crystal lies 46 meV per atom above another structure of this formula, one from the Materials Project in space group Pnma too but with its atoms arranged differently.", "The magnetic order is undecided, since the lowest states are too close to rank with confidence.", "The gap depends on the order: in r²SCAN and on the same k-points, another state, with opposed spins and no net moment, has a gap that is 0.05 eV wider."]}, "run_times": {"this_property": ["r²SCAN single point with electric field gradients (32 atoms, 96 k-points, spin-polarised): 3.3 min on 16 vCPUs (AMD EPYC)."]}}